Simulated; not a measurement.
{"formula": "CdReO4I", "space_group": "C2/m", "property": "electric field gradients and quadrupole couplings", "method": {"name": "r²SCAN", "program": "dft", "known_error": "In our tests on 74 crystals, 83 quadrupole couplings of various elements lay typically 10% from the measured ones, and within 25% four times in five, though small ones can be far off."}, "notes": ["The gradients are for atoms at rest. Vzz is the tensor's principal value of largest size. A coupling is the size of eQVzz/h, for the isotope's tabulated quadrupole moment Q (Stone, IAEA, INDC(NDS)-0833, 2021). A site's number counts its element's sites in the structure's order. The gradients are calculated with harder PAW data than usual, which can change the gradients at elements other than Re by about a tenth.", "Spin–orbit coupling is left out, which can move the gradients at and beside Re and I. In our tests it moved some heavy elements' by next to nothing, and Bi's in Bi₂Se₃ by over half.", "The remaining notes are on the crystal's structure and ground state.", "The gap of an oxide of Zn, Cd, In or tetravalent Sn in r²SCAN is often half the real one."], "structure": {"cell": {"a": 9.946, "b": 7.399, "c": 10.167, "beta": 119.45}, "sites": [["Cd", "4i", 0.1718, 0, 0.2057], ["Re", "4i", 0.3703, 0, 0.655], ["O", "4i", 0.243, 0, 0.4627], ["O", "4i", 0.4419, 0, 0.3135], ["O", "8j", 0.1628, 0.3109, 0.2659], ["I", "4i", 0.1549, 0, 0.9191]], "relaxed_in": "r²SCAN", "starting_structure": "a calculated one from the Alexandria database"}, "values": {"sites": {"Cd": {"Vzz_1e21_V_per_m2": 6.99, "asymmetry": 0.24}, "Re": {"Vzz_1e21_V_per_m2": -2.44, "asymmetry": 0.59, "Vzz_axis": "at 63° to its shortest bond (to O)", "isotope": "187Re", "quadrupole_coupling_size_MHz": 115, "highest_NQR_line_MHz": 32.4}, "O1": {"Vzz_1e21_V_per_m2": 4.04, "asymmetry": 0.02, "isotope": "17O", "quadrupole_coupling_size_MHz": 2.5, "highest_NQR_line_MHz": 0.751}, "O2": {"Vzz_1e21_V_per_m2": 4.01, "asymmetry": 0.08, "isotope": "17O", "quadrupole_coupling_size_MHz": 2.48, "highest_NQR_line_MHz": 0.744}, "O3": {"Vzz_1e21_V_per_m2": 4.0, "asymmetry": 0.12, "isotope": "17O", "quadrupole_coupling_size_MHz": 2.47, "highest_NQR_line_MHz": 0.74}, "I": {"Vzz_1e21_V_per_m2": -37.5, "asymmetry": 0.38, "isotope": "127I", "quadrupole_coupling_size_MHz": 625, "highest_NQR_line_MHz": 182}}}, "ground_state": {"method": "r²SCAN", "program": "dft", "energy_above_hull_meV_per_atom": 14, "magnetic_order": "none"}, "notes_on_the_results": {"notes": ["By Löwdin's projections, Re's d orbitals hold 4.57 electrons, and dxy + dx²−y² − (dxz + dyz)/2 − dz² is 0.00, with z along the axis of Vzz. These counts move charge from anions to cations, so they compare only between sites with like neighbours, and to about 0.03 electron. A positive imbalance makes Vzz more positive, but uneven p orbitals, which aren't counted, often outweigh it."]}, "run_times": {"this_property": ["r²SCAN single point with electric field gradients (14 atoms, 147 k-points, 800 eV cutoff): 26 s on 16 vCPUs (Intel Xeon).", "r²SCAN single point (14 atoms, 147 k-points): 17 s on 16 vCPUs (Intel Xeon).", "Together these used 11 vCPU-minutes."]}}